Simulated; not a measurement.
{"step": "CF3C(O)CHC(CF2)OH* → CF2C(O)CHC(CF3)O* + H*", "face": "η₂-CuAl(001)", "about": "Part of a network of reactions for the thermal atomic layer deposition of CuAl on itself. The slab was cut from the crystal at rev-vdW-DF2's lattice (a = 12.064, b = 4.085, c = 6.914 Å), and is 11.3 Å thick, with its lowest 70% of atoms held and Al and Cu outermost. That cell is monoclinic, with β = 124.9°. In rev-vdW-DF2 it had the lowest surface energy of 43 endings of 6 low-index faces that aren't polar, each in its smallest cell, at chemical potentials midway between those of the film's equilibria with its two neighbouring solids. In rev-vdW-DF2's tests of this slab with Cl, CO and an adatom, a finer k-mesh than the energies' moved an energy of adsorption by up to 0.02 eV (1.6%), a wider cell (where the site was the same) by 0.01 eV (1.1%), and more held layers by 0.05 eV (3.6%), where the percentages are of those energies' mean size. The film is taken to be this form of the crystal, though it may grow in another, or be amorphous.", "method": "Plane-wave PAW DFT in our DFT code. rev-vdW-DF2 made the structures and vibrations, from starts that learned potentials proposed, and r²SCAN+rVV10, optB88-vdW and RPBE are single points on those structures. optB88-vdW is close kin to rev-vdW-DF2, so their agreement shows little, and RPBE has no dispersion, so it binds large fragments too weakly. A star marks what is adsorbed. Each fragment is alone in its cell on a clean face, where a film that grows is crowded and rough. Energies are electronic, with no zero-point energy unless they say so. The slab is Al72Cu66, with its lowest 96 atoms held, in a cell of 1.48 nm² by 27.5 Å, with a dipole correction. Its k-mesh is 2×2 shifted for structures and 3×3 shifted for energies, which are extrapolated from a Gaussian smearing of 0.2 eV. Each energy had a search for lower electronic states. rev-vdW-DF2's also tested for a magnet, and the other methods have spin only where it found one. Wavenumbers are with the slab held still, so by the reduced mass the stretch of a bond to one of its atoms is too low, by up to about half where that atom is much the lighter. Reactants and products are each at their lowest found, and apart, from runs that aren't among those timed here. Atoms count as bonded within 1.22 times the sum of their covalent radii plus 0.1 Å, and hollows of different stacking aren't told apart.", "search": "The learned potential PET-MAD began 18 scans and 40 guesses with the bonds half made, and refined the lowest, which it also tried at 24 other places. Another learned potential climbed from 32 copies of the lowest tops. DFT tried 3 of the lowest paths, and a lower one may exist. Moves between sites and conformers are taken to be faster than the step. One calculator jumped between all these structures, which is the likely cause of any warning on its trajectory's energy.", "known_errors": ["Against 15 barriers of small molecules on Ru, Rh, Ir and NiAl, derived from measurements (three are those of functionals that match molecular beams, one of them RPBE), the mean absolute error was 0.41 eV (46% of the mean size) in rev-vdW-DF2, 0.50 (55%) in r²SCAN+rVV10, 0.35 (39%) in optB88-vdW and 0.16 (18%) in RPBE. On average rev-vdW-DF2 put the 7 from the gas 0.56 eV (77%) too low, the 5 splittings on the surface 0.29 eV (31%) too low and the 3 recombinations 0.28 eV (22%) too high. In rev-vdW-DF2, 29 differences between them of over 0.2 eV (0.87 on average) were 58% off, and 86% had the right sign. So rev-vdW-DF2 missed our pass mark (0.2 eV and 25%, with differences under 50% off and 85% right in sign). RPBE met it. Trends between faces are barely tested. No measured case had a halogen, a precursor or a large ligand, or was on Mo or a silicide.", "A random 162 steps were searched again on PET-MAD alone, about three times as hard and from another seed. In rev-vdW-DF2 its top was over 0.1 eV lower (about 14% of a typical barrier) in 24, and that much higher in 11. Only 10 of the lower ones were converged saddles that lead to the products, and those were at most 0.5 eV lower.", "As a test of the program alone, VASP made r²SCAN+rVV10 single points on the same structures for 1099 steps of smaller fragments without spin. Its barriers differed from our DFT code's by a mean 0.004 eV (0.6% of their mean size), and by at most 0.03."], "outcome": "The top is a saddle that was converged on DFT's forces, with a negative curvature along its mode. DFT relaxations from its two sides gave the structures before and after it. Those could stop at 0.05 eV/Å, so either may be a shelf and no true minimum.", "top_above_the_reactants_eV": {"rev-vdW-DF2": 0.66, "r²SCAN+rVV10": 0.69, "optB88-vdW": 0.73, "RPBE": 0.9, "range": "0.24 eV, 32% of their mean size (0.07 eV without RPBE)"}, "reaction_energy_eV": {"rev-vdW-DF2": -0.82, "r²SCAN+rVV10": -0.91, "optB88-vdW": -0.88, "RPBE": -1.06, "range": "0.24 eV, 26% of their mean size (0.09 eV without RPBE)", "signs": "agree"}, "rates": {"about": "By transition-state theory, at kT/h over the highest in free energy of the top and the two sides, with no tunnelling, diffusion or count of equivalent paths. Where two fragments meet, a constant is per site, and is to be multiplied by both coverages. The adsorbate's atoms vibrate harmonically on a rigid slab, with imaginary modes and those under 50 cm⁻¹ raised to that, which understates the entropy of what is loosely bound.", "°C": [200, 300, 400], "forward": {"rev-vdW-DF2_zero_point_change_to_the_top_eV": -0.19, "rev-vdW-DF2_prefactor_over_the_top_at_300_°C_per_s": "5.3e+12", "log10_rate_constant_per_s": {"rev-vdW-DF2": [7.7, 8.7, 9.3], "r²SCAN+rVV10": [7.4, 8.4, 9.1], "optB88-vdW": [6.9, 8.0, 8.8], "RPBE": [5.1, 6.5, 7.5], "range": [2.6, 2.2, 1.8], "range_without_RPBE": [0.8, 0.7, 0.5]}}, "backward": {"rev-vdW-DF2_zero_point_change_to_the_top_eV": -0.09, "rev-vdW-DF2_prefactor_over_the_top_at_300_°C_per_s": "1.0e+12", "log10_rate_constant_per_s": {"rev-vdW-DF2": [-2.7, -0.1, 1.7], "r²SCAN+rVV10": [-4.0, -1.2, 0.8], "optB88-vdW": [-4.2, -1.4, 0.6], "RPBE": [-7.9, -4.4, -2.0], "range": [5.2, 4.3, 3.7], "range_without_RPBE": [1.5, 1.3, 1.1]}}}, "in_rev-vdW-DF2": {"apart": {"CF3C(O)CHC(CF2)OH*": "O to 1 Al (×2); C to 1 Al (×2)", "H*": "H to 1 Al", "CF2C(O)CHC(CF3)O*": "O to 1 Al (×2); C to 1 Al"}, "along_the_path": {"before": {"eV_against_the_top_on_the_structures_mesh": -0.15, "parting_O6–H7_Å": 1.0, "bonded": "O to 2 Al; C to 1 Cu; C to 1 Al (×2); O to 1 Al"}, "top": {"eV_against_the_top_on_the_structures_mesh": 0.0, "parting_O6–H7_Å": 1.26, "bonded": "O to 2 Al; C to 1 Cu; C to 1 Al (×2); O to 1 Al; H to 1 Cu"}, "after": {"eV_against_the_top_on_the_structures_mesh": -0.7, "parting_O6–H7_Å": 2.21, "bonded": "O to 2 Al; C to 1 Cu; C to 1 Al (×2); O to 1 Al; H to 1 Al and 2 Cu"}}, "at_the_top": {"bonds_to_the_slab_Å": {"O1–Al(s)": [1.92, 1.93], "C2–Cu(s)": [2.17], "C3–Al(s)": [2.35], "O6–Al(s)": [1.92], "H7–Cu(s)": [1.71], "C8–Al(s)": [2.14]}, "own_bonds_Å": {"O1–C2": 1.46, "C2–C3": 1.49, "C3–C5": 1.38, "C5–O6": 1.36, "C5–C8": 1.51, "C8–F9": 1.4, "C8–F10": 1.39, "C2–C11": 1.52, "C11–F12": 1.36, "C11–F13": 1.36, "C11–F14": 1.36}, "bader_charge_e": -2.65, "bader_charges_e": {"O1": -1.38, "C2": 0.26, "C3": -0.27, "C5": 0.5, "O6": -1.21, "C8": 0.59, "F9": -0.62, "F10": -0.65, "C11": 1.71, "F12": -0.65, "F13": -0.64, "F14": -0.62}, "work_function_eV": {"clean": 4.1, "with_it": 4.82}, "d_band_centre_of_the_bonded_atoms_when_clean_eV": -3.42, "largest_move_of_a_slab_atom_Å": 0.91, "wavenumbers_cm-1": "935i 55 58 67 76 133 155 162 187 190 221 253 302 344 369 385 417 445 473 492 522 561 577 634 653 677 734 767 819 850 921 951 991 1016 1050 1068 1100 1138 1201 1303 1519 3070", "structure_Å": "O1 0.00 0.00 1.48; C2 -1.30 0.57 1.84; C3 -1.31 2.04 2.08; H4 -2.24 2.44 2.49; C5 -0.24 2.91 2.08; O6 1.03 2.49 1.81; H7 1.56 3.36 1.08; C8 -0.33 4.42 2.17; F9 0.55 4.85 3.17; F10 -1.60 4.77 2.59; C11 -1.79 -0.16 3.08; F12 -1.79 -1.51 2.92; F13 -3.05 0.22 3.40; F14 -1.01 0.09 4.17; Al(s) -0.51 -1.21 0.06; Al(s) 1.29 1.07 0.54; Cu(s) -2.58 0.21 0.13; Al(s) -1.88 2.57 -0.14; Cu(s) 2.41 4.14 -0.19; Al(s) 0.28 5.35 0.34"}}, "notes": ["Whatever has over nine atoms other than H is in a wider cell than the rest. Each energy is taken against its own cell's clean slab."], "notes_on_the_results": {"doubts": ["The top moves an atom of the slab by 0.91 Å, so it doesn't simply lie on the face as that was cut."]}, "run_times": ["a search for a fragment's poses with the learned potential PET-MAD (152 atoms): 2,416 s on 16 vCPUs (Intel Xeon).", "a search for a step's saddles with the learned potential PET-MAD (152 atoms): 1,677 s on 16 vCPUs (Intel Xeon).", "rev-vdW-DF2 search for a saddle and its ends in our DFT code, with the learned potential PET-MAD choosing the steps (152 atoms): 1,287 s on 16 vCPUs (AMD EPYC).", "rev-vdW-DF2 relaxation of a slab in our DFT code (138 atoms): 83 s on 16 vCPUs (AMD EPYC).", "rev-vdW-DF2 single point on a slab in our DFT code, with a search for lower electronic states, 3 runs (138 to 152 atoms): 97 to 666 s each on 16 vCPUs (AMD EPYC, Intel Xeon).", "r²SCAN+rVV10 single point on a slab in our DFT code, with a search for lower electronic states, 2 runs (138 to 152 atoms): 372 to 512 s each on 16 vCPUs (AMD EPYC, Intel Xeon).", "optB88-vdW single point on a slab in our DFT code, with a search for lower electronic states, 2 runs (138 to 152 atoms): 105 to 165 s each on 16 vCPUs (Intel Xeon).", "RPBE single point on a slab in our DFT code, with a search for lower electronic states, 2 runs (138 to 152 atoms): 74 to 104 s each on 16 vCPUs (AMD EPYC).", "searches for saddles and their ends with a learned potential, and not DFT (152 atoms): 10 s on one shared H100.", "rev-vdW-DF2 force constants of an adsorbate by finite differences in our DFT code, 3 runs (152 atoms): 1,496 to 2,422 s each on 16 vCPUs (Intel Xeon)."]}